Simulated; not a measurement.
{"formula": "Y2ScCu", "space_group": "P4mm", "property": "Bader charges", "method": {"name": "r²SCAN, with Bader's analysis of the density", "program": "our DFT code", "known_error": "In our tests on over 100 crystals, our DFT code's and VASP's mean charges of an element differed by 0.01 e in the median, and by about 0.3 e at most, in perchlorates, where our DFT code's match a calculation with all the electrons."}, "notes": ["Sites are numbered by element in the order of the structure's list, and are given only where an element's atoms differ by 0.05 e or more.", "A Bader charge is not an oxidation state: in a salt it's usually smaller, and in an alloy it also counts how the atoms share the space.", "Our own script averages the atoms' charges, and gives any maximum of the density on a bond between two like atoms of a non-metal or metalloid to those atoms.", "Electrons between the atoms, as in an electride, count as an atom's unless the density has a maximum there.", "The remaining notes are on the crystal's structure and ground state.", "r²SCAN can give a metal moments that are too large, or that the real one lacks, and can choose the wrong order."], "caution": "The crystal's structure or ground state is in some doubt; see the notes after the results.", "structure": {"cell": {"a": 3.433, "c": 8.528}, "sites": [["Y", "1a", 0, 0, 0], ["Y", "1b", 0.5, 0.5, 0.3399], ["Sc", "1a", 0, 0, 0.6241], ["Cu", "1b", 0.5, 0.5, 0.7859]], "relaxed_in": "r²SCAN", "starting_structure": "a calculated one from the Alexandria database"}, "values": {"mean_charges_e": {"Y": 0.58, "Sc": 0.83, "Cu": -1.91}, "charges_of_unlike_sites_e": {"Y1": 0.84, "Y2": 0.31}, "mean_basin_volumes_Å3": {"Y": 26.9, "Sc": 18.3, "Cu": 27.9}, "electrons_outside_the_atoms_per_formula_unit": 0.06}, "ground_state": {"method": "r²SCAN", "program": "our DFT code", "energy_above_hull_meV_per_atom": 83, "magnetic_order": "ferromagnetic", "kind_of_order_is_decided_in_this_method": false}, "notes_on_the_results": {"notes": ["The density has maxima away from the nuclei, whose 0.06 electrons per formula unit belong to no atom.", "The remaining notes are on the crystal's structure and ground state.", "The magnetic order is undecided, since the lowest states are too close to rank with confidence."]}, "run_times": {"this_property": ["Our DFT code, r²SCAN single point with Bader charges (4 atoms, 2,304 k-points, spin-polarised): 3.1 min on 4 vCPUs (Intel Xeon)."]}}